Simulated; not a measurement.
{"property": "adsorption energy", "adsorbate": "AsH2(tBu)", "adsorbate_name": "(tert-butyl)arsine", "adsorbate_formula": "C4H11As", "surface": "α-cristobalite SiO₂(101) with 4.9 single silanols per nm²", "series": ["Adsorption of compounds of As on α-cristobalite SiO₂(101) with 4.9 single silanols per nm², changing the ligands", "Adsorption of AsH2(tBu) on the metals, nitrides and oxides that meet in selective deposition, changing the surface"], "definition": "The energy of the slab with one adsorbate, less those of the relaxed clean slab and the free adsorbate, so that a negative one means binding. It has no zero-point, thermal or spin–orbit term.", "method": "Plane-wave PAW DFT, with a dipole correction and Gaussian smearing of 0.01 eV, extrapolated to none. r²SCAN+rVV10 relaxed the slabs at a cutoff of 570 eV with the Γ point. rev-vdW-DF2, RPBE-D3, HSE06-D3 and ωB97M-V are self-consistent single points on those structures, at 510 eV (570 for ωB97M-V). D3 is the dftd3 library's, with zero damping for RPBE and Becke–Johnson damping for HSE06. The free adsorbate is in a box, at Γ, relaxed from a conformer that the learned potential OrbMol chose. The DFT code's cutoffs are the middle of a smooth edge, and its single points have its search for lower electronic states. The slab's runs have no spin, and that with the adsorbate was tested for a magnetic state.", "slab": "The slab was cut from the bulk crystal, with two sheets of tetrahedra. Its lowest layers are held at the bulk's places, and their cut bonds are capped with H. Its top was annealed with the learned potential PET-MAD-S 1.6, and r²SCAN+rVV10 then chose among several forms. Its cell has 64 O, 32 Si and 16 H, and one adsorbate on one side, which is 0.61 per nm².", "search": "The learned potential PET-MAD with D3 and another learned potential proposed poses from 240 starts and 48 further moves. DFT took a few steps in 10 trials, and went on to relax 4. The search was for the whole molecule, and didn't look for its reactions, whose products may lie much lower. Starts were put in contact, so a barrier may lie between the gas and a structure here.", "known_errors": "Against 14 measured energies of small molecules on hydroxylated silica, r²SCAN+rVV10 failed our check. It missed them by 0.51 eV on average (95% of their mean), mostly binding too strongly, and changes between like cases by 0.30 eV (326%). The other methods' errors in the energies were 83% in rev-vdW-DF2, 78% in RPBE-D3, 101% in HSE06-D3 and 93% in ωB97M-V. All but one of those cases set a powder against the best site of a small patch of glass, which has deep hollows and strained Si. They leave out additions across a Si–O bond, by a rule made after the first results. On quartz, the one crystal, r²SCAN+rVV10's error was 5%. None of those adsorbates had As. In 76 adsorptions of molecules on silicon and, less often, its oxide and nitride, mostly weak ones, the mean differences from our values corrected to CCSD(T) were 8% (0.05 eV) for r²SCAN+rVV10, 10% for rev-vdW-DF2, 12% for ωB97M-V, 15% for RPBE-D3 and 17% for HSE06-D3. In 70 random cases, two searches that were at least as thorough as this one differed by over 0.05 eV in five (by up to 1.2 eV, or about 50%), and in a sixth only one of them found a minimum with the molecule whole. So a lower structure is missed in a few per cent or more. In 25 cases, 1.3 to 2 times the area moved the energy by 0.02 eV on average (1%), and 0.19 at most. In 27 cases on nine crystalline faces, a slab half as thick again moved it by 0.01 eV on average (1%) and 0.08 at most, but on rutile TiO₂(110) the thickness moved it by up to 0.3 eV (12%).", "adsorption_energy_eV": {"r²SCAN+rVV10": -0.54, "rev-vdW-DF2": -0.48, "RPBE-D3": -0.47, "HSE06-D3": -0.64, "ωB97M-V": -0.55}, "agreement": "The 5 functionals agree on the sign. They span 0.17 eV, or 31% of r²SCAN+rVV10's value.", "log10_of_the_desorption_rate_per_s": {"about": "Only an estimate, which takes the binding energy for the barrier. Its prefactor of 1e16 per second is assumed, and could be off by two or three powers of ten. Each 0.1 eV of error in the energy is about another, and r²SCAN+rVV10 mostly binds too strongly, so the true rate is probably higher, and may lie outside the range. A reaction may come first.", "150 °C": {"r²SCAN+rVV10": 10, "range_over_the_functionals": [8, 10]}, "300 °C": {"r²SCAN+rVV10": 11, "range_over_the_functionals": [10, 12]}}, "in_r²SCAN+rVV10": {"geometry": {"about": "A bond here is a distance within 0.4 Å of the sum of two covalent radii, or 0.3 Å with H.", "binding": "No atom of it is within bonding distance of the surface, and it has no ordinary hydrogen bond.", "pair_that_comes_nearest_to_a_bond_ang": {"adsorbate As to surface H": 2.46}, "height_of_its_lowest_As_over_the_outermost_O_ang": 1.57, "largest_move_in_the_slab_but_for_H_ang": {"O": 0.17}, "shortest_distance_to_its_periodic_images_ang": 8.11}, "parts_of_the_energy_eV": {"straining_the_slab": 0.06, "straining_the_adsorbate": 0.01, "joining_the_two_in_those_shapes": -0.61}, "rVV10's_term_within_the_whole_eV": -0.27, "bader_charges_e": {"net_on_the_adsorbate's_atoms": 0.06}, "dipole_of_the_free_adsorbate_debye": 1.16, "shift_of_the_vacuum_level_on_adsorption_eV": -0.29, "structure": {"about": "In Å, from the slab's nearest atom, with z along the outward normal.", "cell_ang": [[12.857, 0.0, 0.0], [-2.052, 12.692, 0.0], [0.0, 0.0, 29.0]], "adsorbate": ["As 2.24 0.28 0.98", "H 3.43 0.43 0.05", "H 3.00 -0.59 1.96", "C 2.09 3.13 1.01", "C 2.47 2.01 1.97", "C 1.51 1.96 3.15", "C 3.91 2.18 2.44", "H 2.78 3.19 0.17", "H 2.14 4.09 1.54", "H 1.07 3.02 0.63", "H 1.75 1.15 3.84", "H 1.58 2.90 3.71", "H 0.47 1.84 2.83", "H 4.60 2.19 1.60", "H 4.01 3.13 2.98", "H 4.20 1.38 3.13"], "nearest_atoms_of_the_slab": ["H 0.00 0.00 0.00", "O 5.18 3.06 -0.92", "O 0.83 1.90 -1.94", "H 6.10 3.05 -0.63", "O 4.56 -1.32 -1.93", "O 2.02 4.22 -2.55", "H 2.32 6.20 -0.60", "O 3.36 2.03 -2.59", "Si 1.90 2.65 -2.89", "O 1.41 6.23 -0.92", "H 5.02 5.62 -0.42", "O -0.77 0.26 -0.54", "O 1.97 -1.43 -2.38", "Si 4.91 2.40 -2.39", "Si 3.29 -2.31 -2.02", "O 5.74 1.02 -2.53", "O 2.95 -3.02 -0.60", "Si -0.44 0.90 -2.00", "Si 5.62 -0.55 -2.88", "O 4.59 6.46 -0.61", "Si 1.17 5.58 -2.39"]}}, "orbital_levels_from_the_vacuum_eV": {"about": "A thin slab's edges differ from a thick crystal's, and may be those of either face. An empty level within 1.2 eV of the vacuum is left out.", "r²SCAN+rVV10": {"clean_slab_over_the_whole_zone": {"highest_filled": -8.31, "lowest_empty": -1.59}, "free_adsorbate": {"highest_filled": -6.17}, "with_the_adsorbate_on_the_mesh": {"highest_filled": -6.4, "lowest_empty": -1.31, "shares_of_those_on_the_adsorbate": [0.87, 0.09]}}, "HSE06": {"clean_slab_over_the_whole_zone": {"highest_filled": -9.17, "lowest_empty": -1.4}, "free_adsorbate": {"highest_filled": -6.65}, "with_the_adsorbate_on_the_mesh": {"highest_filled": -6.85, "shares_of_those_on_the_adsorbate": [0.87]}}}, "runs_below": "They are those on the slab with its adsorbate, and any that ran out of memory. The references' had like inputs, and are left out with their warnings. The first steps were stopped after six on purpose, which the DFT code can call a failure.", "run_times": ["relaxations with a learned potential, and not DFT (128 atoms): 37 s on one shared H100.", "search for poses with the learned potential PET-MAD-S 1.6.0 and D3 (128 atoms): 1,835 s on 16 vCPUs (AMD EPYC).", "r²SCAN+rVV10 first steps from several poses in the DFT code, 3 runs (128 atoms): 235 to 514 s each on 8 vCPUs (AMD EPYC).", "r²SCAN+rVV10 relaxation, 4 runs (128 atoms): 164 to 459 s each on 8 vCPUs (AMD EPYC).", "r²SCAN+rVV10 single point, 2 runs (128 atoms): 146 to 191 s each on 8 vCPUs (AMD EPYC, Intel Xeon).", "rev-vdW-DF2 and RPBE single points (128 atoms): 68 s on 8 vCPUs (AMD EPYC).", "HSE06 single point (128 atoms): 21 s on one H200.", "ωB97M-V single point (128 atoms): 31 s on one H200."]}